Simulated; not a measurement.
{"material": "amorphous Al₀.₅Sc₀.₅O₁.₂₉N₀.₁₄ on GaN", "family": "amorphous insulators on GaN and silicon carbide", "design": {"channel": "GaN", "host": "Sc", "guest": "Al", "share": 0.5, "nitrogen": 0.1}, "what": "one periodic stack of amorphous Al₀.₅Sc₀.₅O₁.₂₉N₀.₁₄ and GaN(0001), with two interfaces", "formula": "Al25Ga120Sc25H18N128O72", "method": "Quenched from the melt with the learned potential PET-MAD, and partly relaxed in r²SCAN with the channel's inner planes held. The barriers use this stack's line-up, HSE06 edges for the channel, and dielectric-dependent PBE0 edges for the vibrating glass. The channel is two mirrored halves, whose backs are capped with hydrogen and face each other across a gap.", "check_against_measurements": {"summary": "Barriers for holes were compared with 18 photoemission values from three groups, mostly of simple oxides on GaN. A change of insulator within one group's values was 0.63 eV off, against 1.03 eV for predicting no change, but among the metal oxides alone it was hardly better than predicting no change. Barriers for electrons failed the same check (1.6 eV off, no better than no change), and oxynitrides, the interface's own dipole and the other properties are unchecked.", "properties": {"barrier for holes": {"bar": "missed, with an error in a change of 0.63 eV, where 0.5 was allowed and predicting no change gives 1.03", "least_change_taken_as_resolved": "0.65 eV"}}, "failed": {"barrier for electrons": "an error in a change of 1.63 eV, against a bar of 0.50 and 1.60 for predicting no change"}}, "known_limit": "Against 12 measured cases on GaN and SiC, ten of this method's conduction edges were within about 0.8 eV, as often high as low. MgO's was about 3 eV too low, and that of an oxide of Al and Ti 1.5 eV too high. So a change in the barrier for electrons between insulators was no better than predicting none.", "caveats": ["By our own rule, a cell is partly crystallised if its cations' strongest Bragg peak is over half a perfect crystal's. Glassy ones have 0.15 to 0.4 of it, and some lie between.", "The hybrid's gaps of these glasses can miss those of real films by about 2 eV either way. Silica's is 9.9 eV against a measured 8.9 (Afanas'ev and Stesmans, 2000), and MgO's barriers on GaN are 2.3 eV for holes and 0.1 for electrons, against a measured 1.2 and 2.8 (Supardan and colleagues, 2019)."], "against_photoemission": "This very pair wasn't compared. In the check's Al₂O₃ on GaN, the insulator's conduction edge over the channel's valence edge is 0.13 eV above the median of 3 series of measurements (whose values span 0.8 eV), and the barrier for holes is within 0.1 eV of the median of 2 series of measurements (whose values span 0.8 eV). In the check's Al₀.₆₄Ti₀.₃₆O₁.₆₈ on GaN, the insulator's conduction edge over the channel's valence edge is 1.55 eV above one group's measured value, and the barrier for holes is 0.66 eV above one group's measured value. Nitrogen moves the valence edge, and this design may miss by another amount.", "quench_ps": 13.8, "partly_crystallised": false, "strongest_bragg_peak_of_the_cations": 0.265, "barriers_ev": {"electrons": 1.824, "holes": 0.774}, "r2scan_gap_at_one_k_point_ev": 1.815, "largest_force_left_ev_angstrom": 0.072, "structure_from_learned_potential": {"lattice_angstrom": [[9.567, 5.524, 0.0], [-9.567, 5.524, 0.0], [0.0, 0.0, 46.412]], "sites_fractional": [["Ga", 0.9968, 0.5028, 0.6034], ["Ga", 0.1643, 0.8337, 0.6039], ["Ga", 0.9998, 0.0052, 0.604], ["Ga", 0.1673, 0.3367, 0.603], ["Ga", 0.33, 0.6666, 0.6066], ["Ga", 0.3301, 0.1683, 0.6032], ["Ga", 0.4962, 0.5014, 0.6048], ["Ga", 0.6674, 0.8392, 0.6043], ["Ga", 0.5004, 0.0028, 0.603], ["Ga", 0.6648, 0.3344, 0.6044], ["Ga", 0.8308, 0.6679, 0.6032], ["Ga", 0.8343, 0.1744, 0.6072], ["N", 0.1645, 0.6683, 0.5907], ["N", 0.3311, 0.0005, 0.5906], ["N", 0.1651, 0.1677, 0.5894], ["N", 0.3337, 0.5044, 0.5902], ["N", 0.4978, 0.8337, 0.591], ["N", 0.4985, 0.3352, 0.591], ["N", 0.6644, 0.6696, 0.591], ["N", 0.8336, 0.0069, 0.5913], ["N", 0.6676, 0.17, 0.5906], ["N", 0.8296, 0.5011, 0.5901], ["N", 0.9983, 0.8361, 0.5909], ["N", 0.999, 0.3368, 0.5908], ["Ga", 0.167, 0.6667, 0.5487], ["Ga", 0.333, 0.9999, 0.5484], ["Ga", 0.1664, 0.1667, 0.548], ["Ga", 0.3337, 0.501, 0.5486], ["Ga", 0.4994, 0.8327, 0.5488], ["Ga", 0.5001, 0.3339, 0.5487], ["Ga", 0.6659, 0.6669, 0.5487], ["Ga", 0.8333, 0.0014, 0.549], ["Ga", 0.6676, 0.1673, 0.5487], ["Ga", 0.8328, 0.4998, 0.5482], ["Ga", 0.0, 0.834, 0.5485], ["Ga", 0.9994, 0.3331, 0.5488], ["N", 0.0, 0.5, 0.5348], ["N", 0.1667, 0.8333, 0.5348], ["N", 0.0, 0.0, 0.5348], ["N", 0.1667, 0.3333, 0.5348], ["N", 0.3333, 0.6667, 0.5348], ["N", 0.3333, 0.1667, 0.5348], ["N", 0.5, 0.5, 0.5348], ["N", 0.6667, 0.8333, 0.5348], ["N", 0.5, 0.0, 0.5348], ["N", 0.6667, 0.3333, 0.5348], ["N", 0.8333, 0.6667, 0.5348], ["N", 0.8333, 0.1667, 0.5348], ["Ga", 0.0, 0.5, 0.4926], ["Ga", 0.1667, 0.8333, 0.4926], ["Ga", 0.0, 0.0, 0.4926], ["Ga", 0.1667, 0.3333, 0.4926], ["Ga", 0.3333, 0.6667, 0.4926], ["Ga", 0.3333, 0.1667, 0.4926], ["Ga", 0.5, 0.5, 0.4926], ["Ga", 0.6667, 0.8333, 0.4926], ["Ga", 0.5, 0.0, 0.4926], ["Ga", 0.6667, 0.3333, 0.4926], ["Ga", 0.8333, 0.6667, 0.4926], ["Ga", 0.8333, 0.1667, 0.4926], ["N", 0.1667, 0.6667, 0.4788], ["N", 0.3333, 1.0, 0.4788], ["N", 0.1667, 0.1667, 0.4788], ["N", 0.3333, 0.5, 0.4788], ["N", 0.5, 0.8333, 0.4788], ["N", 0.5, 0.3333, 0.4788], ["N", 0.6667, 0.6667, 0.4788], ["N", 0.8333, 1.0, 0.4788], ["N", 0.6667, 0.1667, 0.4788], ["N", 0.8333, 0.5, 0.4788], ["N", 0.0, 0.8333, 0.4788], ["N", 1.0, 0.3333, 0.4788], ["Ga", 0.1667, 0.6667, 0.4367], ["Ga", 0.3333, 1.0, 0.4367], ["Ga", 0.1667, 0.1667, 0.4367], ["Ga", 0.3333, 0.5, 0.4367], ["Ga", 0.5, 0.8333, 0.4367], ["Ga", 0.5, 0.3333, 0.4367], ["Ga", 0.6667, 0.6667, 0.4367], ["Ga", 0.8333, 1.0, 0.4367], ["Ga", 0.6667, 0.1667, 0.4367], ["Ga", 0.8333, 0.5, 0.4367], ["Ga", 0.0, 0.8333, 0.4367], ["Ga", 1.0, 0.3333, 0.4367], ["N", 0.0, 0.5, 0.4229], ["N", 0.1667, 0.8333, 0.4229], ["N", 0.0, 0.0, 0.4229], ["N", 0.1667, 0.3333, 0.4229], ["N", 0.3333, 0.6667, 0.4229], ["N", 0.3333, 0.1667, 0.4229], ["N", 0.5, 0.5, 0.4229], ["N", 0.6667, 0.8333, 0.4229], ["N", 0.5, 0.0, 0.4229], ["N", 0.6667, 0.3333, 0.4229], ["N", 0.8333, 0.6667, 0.4229], ["N", 0.8333, 0.1667, 0.4229], ["Ga", 0.0, 0.5, 0.3807], ["Ga", 0.1667, 0.8333, 0.3807], ["Ga", 0.0, 0.0, 0.3807], ["Ga", 0.1667, 0.3333, 0.3807], ["Ga", 0.3333, 0.6667, 0.3807], ["Ga", 0.3333, 0.1667, 0.3807], ["Ga", 0.5, 0.5, 0.3807], ["Ga", 0.6667, 0.8333, 0.3807], ["Ga", 0.5, 0.0, 0.3807], ["Ga", 0.6667, 0.3333, 0.3807], ["Ga", 0.8333, 0.6667, 0.3807], ["Ga", 0.8333, 0.1667, 0.3807], ["N", 0.1667, 0.6667, 0.3669], ["N", 0.3333, 1.0, 0.3669], ["N", 0.1667, 0.1667, 0.3669], ["N", 0.3333, 0.5, 0.3669], ["N", 0.5, 0.8333, 0.3669], ["N", 0.5, 0.3333, 0.3669], ["N", 0.6667, 0.6667, 0.3669], ["N", 0.8333, 1.0, 0.3669], ["N", 0.6667, 0.1667, 0.3669], ["N", 0.8333, 0.5, 0.3669], ["N", 0.0, 0.8333, 0.3669], ["N", 1.0, 0.3333, 0.3669], ["H", 0.3333, 1.0, 0.3449], ["H", 0.1667, 0.1667, 0.3449], ["H", 0.3333, 0.5, 0.3449], ["H", 0.5, 0.8333, 0.3449], ["H", 0.6667, 0.6667, 0.3449], ["H", 0.6667, 0.1667, 0.3449], ["H", 0.8333, 0.5, 0.3449], ["H", 0.0, 0.8333, 0.3449], ["H", 1.0, 0.3333, 0.3449], ["Ga", 0.9985, 0.4946, 0.0], ["Ga", 0.1717, 0.8338, 0.9985], ["Ga", 0.9975, 0.9951, 0.0012], ["Ga", 0.1706, 0.3328, 0.0005], ["Ga", 0.3352, 0.6666, 0.0021], ["Ga", 0.3361, 0.1633, 0.0006], ["Ga", 0.4989, 0.4991, 0.0009], ["Ga", 0.6679, 0.8346, 0.9991], ["Ga", 0.5041, 0.9981, 0.9988], ["Ga", 0.664, 0.3335, 0.9971], ["Ga", 0.8367, 0.6629, 0.0006], ["Ga", 0.8347, 0.1676, 0.0003], ["N", 0.1653, 0.6651, 0.0128], ["N", 0.337, 0.9978, 0.0135], ["N", 0.1668, 0.1626, 0.0129], ["N", 0.3331, 0.4988, 0.0151], ["N", 0.5029, 0.8335, 0.0144], ["N", 0.4986, 0.3318, 0.0142], ["N", 0.6693, 0.6672, 0.0124], ["N", 0.8337, 0.999, 0.0141], ["N", 0.6669, 0.1677, 0.0125], ["N", 0.8326, 0.4956, 0.0143], ["N", 0.0038, 0.832, 0.0137], ["N", 0.0035, 0.3314, 0.0142], ["Ga", 0.1659, 0.6666, 0.0556], ["Ga", 0.334, 0.9994, 0.0557], ["Ga", 0.167, 0.1663, 0.0558], ["Ga", 0.3333, 0.4996, 0.0566], ["Ga", 0.501, 0.8342, 0.0561], ["Ga", 0.5006, 0.3331, 0.0558], ["Ga", 0.6672, 0.6671, 0.0554], ["Ga", 0.8331, 0.9998, 0.056], ["Ga", 0.6664, 0.1673, 0.0551], ["Ga", 0.8327, 0.4986, 0.0558], ["Ga", 0.0009, 0.833, 0.0559], ["Ga", 0.0005, 0.3332, 0.056], ["N", 0.0, 0.5, 0.0697], ["N", 0.1667, 0.8333, 0.0697], ["N", 0.0, 0.0, 0.0697], ["N", 0.1667, 0.3333, 0.0697], ["N", 0.3333, 0.6667, 0.0697], ["N", 0.3333, 0.1667, 0.0697], ["N", 0.5, 0.5, 0.0697], ["N", 0.6667, 0.8333, 0.0697], ["N", 0.5, 0.0, 0.0697], ["N", 0.6667, 0.3333, 0.0697], ["N", 0.8333, 0.6667, 0.0697], ["N", 0.8333, 0.1667, 0.0697], ["Ga", 0.0, 0.5, 0.1119], ["Ga", 0.1667, 0.8333, 0.1119], ["Ga", 0.0, 0.0, 0.1119], ["Ga", 0.1667, 0.3333, 0.1119], ["Ga", 0.3333, 0.6667, 0.1119], ["Ga", 0.3333, 0.1667, 0.1119], ["Ga", 0.5, 0.5, 0.1119], ["Ga", 0.6667, 0.8333, 0.1119], ["Ga", 0.5, 0.0, 0.1119], ["Ga", 0.6667, 0.3333, 0.1119], ["Ga", 0.8333, 0.6667, 0.1119], ["Ga", 0.8333, 0.1667, 0.1119], ["N", 0.1667, 0.6667, 0.1257], ["N", 0.3333, 1.0, 0.1257], ["N", 0.1667, 0.1667, 0.1257], ["N", 0.3333, 0.5, 0.1257], ["N", 0.5, 0.8333, 0.1257], ["N", 0.5, 0.3333, 0.1257], ["N", 0.6667, 0.6667, 0.1257], ["N", 0.8333, 1.0, 0.1257], ["N", 0.6667, 0.1667, 0.1257], ["N", 0.8333, 0.5, 0.1257], ["N", 0.0, 0.8333, 0.1257], ["N", 1.0, 0.3333, 0.1257], ["Ga", 0.1667, 0.6667, 0.1679], ["Ga", 0.3333, 1.0, 0.1679], ["Ga", 0.1667, 0.1667, 0.1679], ["Ga", 0.3333, 0.5, 0.1679], ["Ga", 0.5, 0.8333, 0.1679], ["Ga", 0.5, 0.3333, 0.1679], ["Ga", 0.6667, 0.6667, 0.1679], ["Ga", 0.8333, 1.0, 0.1679], ["Ga", 0.6667, 0.1667, 0.1679], ["Ga", 0.8333, 0.5, 0.1679], ["Ga", 0.0, 0.8333, 0.1679], ["Ga", 1.0, 0.3333, 0.1679], ["N", 0.0, 0.5, 0.1817], ["N", 0.1667, 0.8333, 0.1817], ["N", 0.0, 0.0, 0.1817], ["N", 0.1667, 0.3333, 0.1817], ["N", 0.3333, 0.6667, 0.1817], ["N", 0.3333, 0.1667, 0.1817], ["N", 0.5, 0.5, 0.1817], ["N", 0.6667, 0.8333, 0.1817], ["N", 0.5, 0.0, 0.1817], ["N", 0.6667, 0.3333, 0.1817], ["N", 0.8333, 0.6667, 0.1817], ["N", 0.8333, 0.1667, 0.1817], ["Ga", 0.0, 0.5, 0.2238], ["Ga", 0.1667, 0.8333, 0.2238], ["Ga", 0.0, 0.0, 0.2238], ["Ga", 0.1667, 0.3333, 0.2238], ["Ga", 0.3333, 0.6667, 0.2238], ["Ga", 0.3333, 0.1667, 0.2238], ["Ga", 0.5, 0.5, 0.2238], ["Ga", 0.6667, 0.8333, 0.2238], ["Ga", 0.5, 0.0, 0.2238], ["Ga", 0.6667, 0.3333, 0.2238], ["Ga", 0.8333, 0.6667, 0.2238], ["Ga", 0.8333, 0.1667, 0.2238], ["N", 0.1667, 0.6667, 0.2376], ["N", 0.3333, 1.0, 0.2376], ["N", 0.1667, 0.1667, 0.2376], ["N", 0.3333, 0.5, 0.2376], ["N", 0.5, 0.8333, 0.2376], ["N", 0.5, 0.3333, 0.2376], ["N", 0.6667, 0.6667, 0.2376], ["N", 0.8333, 1.0, 0.2376], ["N", 0.6667, 0.1667, 0.2376], ["N", 0.8333, 0.5, 0.2376], ["N", 0.0, 0.8333, 0.2376], ["N", 1.0, 0.3333, 0.2376], ["H", 0.3333, 1.0, 0.2596], ["H", 0.1667, 0.1667, 0.2596], ["H", 0.3333, 0.5, 0.2596], ["H", 0.5, 0.8333, 0.2596], ["H", 0.6667, 0.6667, 0.2596], ["H", 0.6667, 0.1667, 0.2596], ["H", 0.8333, 0.5, 0.2596], ["H", 0.0, 0.8333, 0.2596], ["H", 1.0, 0.3333, 0.2596], ["N", 0.1333, 0.5936, 0.8581], ["O", 0.8298, 0.8424, 0.6914], ["Al", 0.6517, 0.1611, 0.6653], ["O", 0.6598, 0.1699, 0.7449], ["Al", 0.0503, 0.6895, 0.8412], ["Al", 0.3351, 0.5122, 0.9431], ["Sc", 0.007, 0.3231, 0.9349], ["O", 0.8542, 0.1618, 0.961], ["O", 0.0926, 0.6339, 0.7416], ["O", 0.5063, 0.1601, 0.6869], ["Al", 0.5442, 0.8813, 0.7791], ["Sc", 0.472, 0.2908, 0.8802], ["N", 0.077, 0.1335, 0.8098], ["Al", 0.4966, 0.8112, 0.9422], ["Sc", 0.896, 0.5475, 0.7247], ["O", 0.8626, 0.2812, 0.9019], ["Al", 0.142, 0.9967, 0.8717], ["Sc", 0.36, 0.9906, 0.9318], ["O", 0.2735, 0.1689, 0.8591], ["Al", 0.8345, 0.4909, 0.9472], ["O", 0.672, 0.5962, 0.8007], ["Sc", 0.4986, 0.3384, 0.6725], ["Sc", 0.3275, 0.5041, 0.6724], ["N", 0.3566, 0.4118, 0.8165], ["Sc", 0.2775, 0.6513, 0.8914], ["Sc", 0.0319, 0.1664, 0.769], ["O", 0.9718, 0.9835, 0.8637], ["N", 0.3196, 0.6659, 0.6469], ["O", 0.8764, 0.6599, 0.9615], ["Al", 0.5229, 0.4236, 0.8103], ["Al", 0.9475, 0.3589, 0.6663], ["O", 0.1853, 0.8587, 0.9582], ["O", 0.1928, 0.5588, 0.7858], ["O", 0.8336, 0.3843, 0.6903], ["O", 0.9743, 0.6612, 0.6876], ["O", 0.1741, 0.9963, 0.9099], ["O", 0.5868, 0.3217, 0.7911], ["Sc", 0.3125, 0.5703, 0.8219], ["Al", 0.9393, 0.9802, 0.8256], ["O", 0.3601, 0.6659, 0.963], ["O", 0.8299, 0.6639, 0.6436], ["O", 0.8806, 0.5367, 0.9106], ["Al", 0.5409, 0.6251, 0.8879], ["O", 0.4999, 0.5008, 0.6451], ["Al", 0.8585, 0.6826, 0.7873], ["O", 0.8306, 0.3243, 0.8396], ["O", 0.8412, 0.6752, 0.7491], ["O", 0.6143, 0.5169, 0.8925], ["O", 0.5114, 0.6811, 0.6881], ["O", 0.162, 0.0032, 0.6914], ["O", 0.9791, 0.9906, 0.7427], ["O", 0.6731, 0.8653, 0.9592], ["O", 0.4145, 0.635, 0.8641], ["O", 0.6838, 0.8481, 0.7663], ["O", 0.9744, 0.5063, 0.6438], ["Sc", 0.0098, 0.8304, 0.9391], ["Sc", 0.7487, 0.1314, 0.8211], ["Al", 0.8285, 0.899, 0.8876], ["O", 0.9813, 0.2826, 0.7361], ["Sc", 0.3263, 0.0041, 0.667], ["O", 0.581, 0.3809, 0.8433], ["Sc", 0.9399, 0.4468, 0.8754], ["O", 0.0096, 0.1456, 0.9208], ["Al", 0.115, 0.0893, 0.7177], ["O", 0.0113, 0.0177, 0.6446], ["O", 0.1874, 0.3424, 0.96], ["O", 0.7509, 0.9745, 0.9091], ["O", 0.6792, 0.7699, 0.8696], ["O", 0.5096, 0.1566, 0.9031], ["Al", 0.8351, 0.2597, 0.7543], ["O", 0.1887, 0.2396, 0.739], ["O", 0.8701, 0.4292, 0.7625], ["Sc", 0.7658, 0.441, 0.8226], ["O", 0.6772, 0.5097, 0.6877], ["N", 0.5007, 0.75, 0.8089], ["O", 0.4421, 0.8417, 0.7482], ["O", 0.8756, 0.8345, 0.8022], ["Al", 0.2344, 0.2379, 0.8281], ["Sc", 0.9947, 0.8385, 0.6689], ["Sc", 0.8338, 0.0263, 0.6708], ["O", 0.8722, 0.7828, 0.9049], ["Sc", 0.8019, 0.8249, 0.7356], ["O", 0.6786, 0.8522, 0.6447], ["N", 0.6571, 0.3645, 0.9573], ["O", 0.3157, 0.3154, 0.6855], ["Sc", 0.4958, 0.8333, 0.6682], ["N", 0.9655, 0.6233, 0.8048], ["O", 0.4735, 0.6538, 0.9194], ["Al", 0.799, 0.6103, 0.8903], ["O", 0.8637, 0.1841, 0.7852], ["O", 0.9664, 0.4584, 0.9607], ["O", 0.6296, 0.0424, 0.8591], ["Sc", 0.1876, 0.1726, 0.9334], ["O", 0.1288, 0.862, 0.8513], ["O", 0.4936, 0.968, 0.959], ["Al", 0.0357, 0.5576, 0.7775], ["O", 0.1791, 0.3278, 0.6417], ["Al", 0.1335, 0.3393, 0.7153], ["Sc", 0.2805, 0.6452, 0.7457], ["Sc", 0.4848, 0.0186, 0.7232], ["O", 0.3503, 0.1675, 0.9598], ["O", 0.5052, 0.0165, 0.6431], ["O", 0.2843, 0.5109, 0.7202], ["Sc", 0.5677, 0.8441, 0.8489], ["O", 0.6553, 0.0209, 0.6889], ["O", 0.3166, 0.1625, 0.6436], ["O", 0.4644, 0.4764, 0.9615], ["O", 0.0433, 0.1628, 0.6909], ["Al", 0.4886, 0.3409, 0.9464], ["O", 0.76, 0.9489, 0.8252], ["O", 0.1935, 0.4855, 0.9168], ["Sc", 0.661, 0.6701, 0.6683], ["O", 0.1589, 0.834, 0.6449], ["N", 0.8291, 0.1913, 0.6483], ["O", 0.9756, 0.9731, 0.96], ["Al", 0.1725, 0.1863, 0.6613], ["O", 0.573, 0.0435, 0.7954], ["O", 0.4044, 0.8486, 0.9114], ["O", 0.3743, 0.319, 0.9154], ["O", 0.3368, 0.8513, 0.6907], ["O", 0.3971, 0.078, 0.7508], ["O", 0.8686, 0.5849, 0.8576], ["Al", 0.6847, 0.7749, 0.8014], ["Sc", 0.1641, 0.6678, 0.6701], ["Al", 0.5413, 0.1643, 0.773], ["O", 0.669, 0.3371, 0.6451], ["Al", 0.8164, 0.5082, 0.665], ["O", 0.1094, 0.4422, 0.6837], ["Sc", 0.6722, 0.1128, 0.8985], ["Al", 0.8436, 0.0151, 0.9436]]}, "structure_after_r2scan": {"lattice_angstrom": [[9.567, 5.524, 0.0], [-9.567, 5.524, 0.0], [0.0, 0.0, 46.412]], "sites_fractional": [["Ga", 0.9985, 0.5037, 0.6037], ["Ga", 0.1662, 0.8346, 0.6043], ["Ga", 0.0019, 0.0061, 0.6043], ["Ga", 0.1696, 0.3373, 0.6033], ["Ga", 0.3318, 0.6672, 0.6067], ["Ga", 0.332, 0.1691, 0.6035], ["Ga", 0.4983, 0.502, 0.6051], ["Ga", 0.6696, 0.8403, 0.6044], ["Ga", 0.5027, 0.004, 0.6033], ["Ga", 0.6667, 0.3354, 0.6047], ["Ga", 0.8329, 0.6689, 0.6035], ["Ga", 0.8364, 0.1756, 0.6074], ["N", 0.1661, 0.6692, 0.5908], ["N", 0.3332, 0.0015, 0.5909], ["N", 0.1671, 0.1684, 0.5896], ["N", 0.3358, 0.5049, 0.5904], ["N", 0.5001, 0.8352, 0.5912], ["N", 0.5003, 0.3359, 0.5912], ["N", 0.6663, 0.6704, 0.5913], ["N", 0.8357, 0.0079, 0.5914], ["N", 0.6694, 0.1712, 0.5908], ["N", 0.8313, 0.5019, 0.5903], ["N", 0.0002, 0.8371, 0.5911], ["N", 0.0014, 0.3382, 0.591], ["Ga", 0.1671, 0.6669, 0.5488], ["Ga", 0.3333, 0.0001, 0.5486], ["Ga", 0.1666, 0.1668, 0.5481], ["Ga", 0.3339, 0.5011, 0.5488], ["Ga", 0.4995, 0.8328, 0.549], ["Ga", 0.5003, 0.334, 0.5488], ["Ga", 0.6661, 0.667, 0.5489], ["Ga", 0.8337, 0.0017, 0.5491], ["Ga", 0.6678, 0.1675, 0.5488], ["Ga", 0.8329, 0.4999, 0.5484], ["Ga", 0.0002, 0.8341, 0.5487], ["Ga", 0.9997, 0.3334, 0.5489], ["N", 0.0, 0.5, 0.5348], ["N", 0.1667, 0.8333, 0.5348], ["N", 0.0, 0.0, 0.5348], ["N", 0.1667, 0.3333, 0.5348], ["N", 0.3333, 0.6667, 0.5348], ["N", 0.3333, 0.1667, 0.5348], ["N", 0.5, 0.5, 0.5348], ["N", 0.6667, 0.8333, 0.5348], ["N", 0.5, 0.0, 0.5348], ["N", 0.6667, 0.3333, 0.5348], ["N", 0.8333, 0.6667, 0.5348], ["N", 0.8333, 0.1667, 0.5348], ["Ga", 0.0, 0.5, 0.4926], ["Ga", 0.1667, 0.8333, 0.4926], ["Ga", 0.0, 0.0, 0.4926], ["Ga", 0.1667, 0.3333, 0.4926], ["Ga", 0.3333, 0.6667, 0.4926], ["Ga", 0.3333, 0.1667, 0.4926], ["Ga", 0.5, 0.5, 0.4926], ["Ga", 0.6667, 0.8333, 0.4926], ["Ga", 0.5, 0.0, 0.4926], ["Ga", 0.6667, 0.3333, 0.4926], ["Ga", 0.8333, 0.6667, 0.4926], ["Ga", 0.8333, 0.1667, 0.4926], ["N", 0.1667, 0.6667, 0.4788], ["N", 0.3333, 1.0, 0.4788], ["N", 0.1667, 0.1667, 0.4788], ["N", 0.3333, 0.5, 0.4788], ["N", 0.5, 0.8333, 0.4788], ["N", 0.5, 0.3333, 0.4788], ["N", 0.6667, 0.6667, 0.4788], ["N", 0.8333, 1.0, 0.4788], ["N", 0.6667, 0.1667, 0.4788], ["N", 0.8333, 0.5, 0.4788], ["N", 0.0, 0.8333, 0.4788], ["N", 1.0, 0.3333, 0.4788], ["Ga", 0.1667, 0.6667, 0.4367], ["Ga", 0.3333, 1.0, 0.4367], ["Ga", 0.1667, 0.1667, 0.4367], ["Ga", 0.3333, 0.5, 0.4367], ["Ga", 0.5, 0.8333, 0.4367], ["Ga", 0.5, 0.3333, 0.4367], ["Ga", 0.6667, 0.6667, 0.4367], ["Ga", 0.8333, 1.0, 0.4367], ["Ga", 0.6667, 0.1667, 0.4367], ["Ga", 0.8333, 0.5, 0.4367], ["Ga", 0.0, 0.8333, 0.4367], ["Ga", 1.0, 0.3333, 0.4367], ["N", 0.0, 0.5, 0.4229], ["N", 0.1667, 0.8333, 0.4229], ["N", 0.0, 0.0, 0.4229], ["N", 0.1667, 0.3333, 0.4229], ["N", 0.3333, 0.6667, 0.4229], ["N", 0.3333, 0.1667, 0.4229], ["N", 0.5, 0.5, 0.4229], ["N", 0.6667, 0.8333, 0.4229], ["N", 0.5, 0.0, 0.4229], ["N", 0.6667, 0.3333, 0.4229], ["N", 0.8333, 0.6667, 0.4229], ["N", 0.8333, 0.1667, 0.4229], ["Ga", 0.0, 0.5, 0.3807], ["Ga", 0.1667, 0.8333, 0.3807], ["Ga", 0.0, 0.0, 0.3807], ["Ga", 0.1667, 0.3333, 0.3807], ["Ga", 0.3333, 0.6667, 0.3807], ["Ga", 0.3333, 0.1667, 0.3807], ["Ga", 0.5, 0.5, 0.3807], ["Ga", 0.6667, 0.8333, 0.3807], ["Ga", 0.5, 0.0, 0.3807], ["Ga", 0.6667, 0.3333, 0.3807], ["Ga", 0.8333, 0.6667, 0.3807], ["Ga", 0.8333, 0.1667, 0.3807], ["N", 0.1667, 0.6667, 0.3669], ["N", 0.3333, 1.0, 0.3669], ["N", 0.1667, 0.1667, 0.3669], ["N", 0.3333, 0.5, 0.3669], ["N", 0.5, 0.8333, 0.3669], ["N", 0.5, 0.3333, 0.3669], ["N", 0.6667, 0.6667, 0.3669], ["N", 0.8333, 1.0, 0.3669], ["N", 0.6667, 0.1667, 0.3669], ["N", 0.8333, 0.5, 0.3669], ["N", 0.0, 0.8333, 0.3669], ["N", 1.0, 0.3333, 0.3669], ["H", 0.3333, 1.0, 0.3449], ["H", 0.1667, 0.1667, 0.3449], ["H", 0.3333, 0.5, 0.3449], ["H", 0.5, 0.8333, 0.3449], ["H", 0.6667, 0.6667, 0.3449], ["H", 0.6667, 0.1667, 0.3449], ["H", 0.8333, 0.5, 0.3449], ["H", 0.0, 0.8333, 0.3449], ["H", 1.0, 0.3333, 0.3449], ["Ga", 0.9966, 0.4925, 0.9999], ["Ga", 0.1701, 0.832, 0.9985], ["Ga", 0.9954, 0.9927, 0.0012], ["Ga", 0.169, 0.3308, 0.0006], ["Ga", 0.3339, 0.6645, 0.002], ["Ga", 0.3346, 0.1614, 0.0006], ["Ga", 0.4973, 0.4971, 0.0008], ["Ga", 0.666, 0.8327, 0.9992], ["Ga", 0.5023, 0.9957, 0.9988], ["Ga", 0.6624, 0.3318, 0.9972], ["Ga", 0.8356, 0.6611, 0.0007], ["Ga", 0.8334, 0.1652, 0.0004], ["N", 0.1641, 0.6631, 0.0127], ["N", 0.3358, 0.9961, 0.0135], ["N", 0.1653, 0.1606, 0.0129], ["N", 0.332, 0.4971, 0.0151], ["N", 0.5013, 0.8315, 0.0145], ["N", 0.4972, 0.3302, 0.0143], ["N", 0.668, 0.6654, 0.0124], ["N", 0.8321, 0.9968, 0.0143], ["N", 0.6657, 0.1657, 0.0125], ["N", 0.8315, 0.4939, 0.0144], ["N", 0.0026, 0.8303, 0.0138], ["N", 0.0022, 0.3298, 0.0141], ["Ga", 0.1657, 0.6663, 0.0554], ["Ga", 0.334, 0.9993, 0.0556], ["Ga", 0.1668, 0.1661, 0.0557], ["Ga", 0.3332, 0.4995, 0.0565], ["Ga", 0.5008, 0.834, 0.0561], ["Ga", 0.5004, 0.333, 0.0558], ["Ga", 0.667, 0.6669, 0.0553], ["Ga", 0.8329, 0.9996, 0.056], ["Ga", 0.6662, 0.1671, 0.055], ["Ga", 0.8326, 0.4985, 0.0558], ["Ga", 0.0007, 0.8328, 0.0558], ["Ga", 0.0004, 0.3331, 0.0559], ["N", 0.0, 0.5, 0.0697], ["N", 0.1667, 0.8333, 0.0697], ["N", 0.0, 0.0, 0.0697], ["N", 0.1667, 0.3333, 0.0697], ["N", 0.3333, 0.6667, 0.0697], ["N", 0.3333, 0.1667, 0.0697], ["N", 0.5, 0.5, 0.0697], ["N", 0.6667, 0.8333, 0.0697], ["N", 0.5, 0.0, 0.0697], ["N", 0.6667, 0.3333, 0.0697], ["N", 0.8333, 0.6667, 0.0697], ["N", 0.8333, 0.1667, 0.0697], ["Ga", 0.0, 0.5, 0.1119], ["Ga", 0.1667, 0.8333, 0.1119], ["Ga", 0.0, 0.0, 0.1119], ["Ga", 0.1667, 0.3333, 0.1119], ["Ga", 0.3333, 0.6667, 0.1119], ["Ga", 0.3333, 0.1667, 0.1119], ["Ga", 0.5, 0.5, 0.1119], ["Ga", 0.6667, 0.8333, 0.1119], ["Ga", 0.5, 0.0, 0.1119], ["Ga", 0.6667, 0.3333, 0.1119], ["Ga", 0.8333, 0.6667, 0.1119], ["Ga", 0.8333, 0.1667, 0.1119], ["N", 0.1667, 0.6667, 0.1257], ["N", 0.3333, 1.0, 0.1257], ["N", 0.1667, 0.1667, 0.1257], ["N", 0.3333, 0.5, 0.1257], ["N", 0.5, 0.8333, 0.1257], ["N", 0.5, 0.3333, 0.1257], ["N", 0.6667, 0.6667, 0.1257], ["N", 0.8333, 1.0, 0.1257], ["N", 0.6667, 0.1667, 0.1257], ["N", 0.8333, 0.5, 0.1257], ["N", 0.0, 0.8333, 0.1257], ["N", 1.0, 0.3333, 0.1257], ["Ga", 0.1667, 0.6667, 0.1679], ["Ga", 0.3333, 1.0, 0.1679], ["Ga", 0.1667, 0.1667, 0.1679], ["Ga", 0.3333, 0.5, 0.1679], ["Ga", 0.5, 0.8333, 0.1679], ["Ga", 0.5, 0.3333, 0.1679], ["Ga", 0.6667, 0.6667, 0.1679], ["Ga", 0.8333, 1.0, 0.1679], ["Ga", 0.6667, 0.1667, 0.1679], ["Ga", 0.8333, 0.5, 0.1679], ["Ga", 0.0, 0.8333, 0.1679], ["Ga", 1.0, 0.3333, 0.1679], ["N", 0.0, 0.5, 0.1817], ["N", 0.1667, 0.8333, 0.1817], ["N", 0.0, 0.0, 0.1817], ["N", 0.1667, 0.3333, 0.1817], ["N", 0.3333, 0.6667, 0.1817], ["N", 0.3333, 0.1667, 0.1817], ["N", 0.5, 0.5, 0.1817], ["N", 0.6667, 0.8333, 0.1817], ["N", 0.5, 0.0, 0.1817], ["N", 0.6667, 0.3333, 0.1817], ["N", 0.8333, 0.6667, 0.1817], ["N", 0.8333, 0.1667, 0.1817], ["Ga", 0.0, 0.5, 0.2238], ["Ga", 0.1667, 0.8333, 0.2238], ["Ga", 0.0, 0.0, 0.2238], ["Ga", 0.1667, 0.3333, 0.2238], ["Ga", 0.3333, 0.6667, 0.2238], ["Ga", 0.3333, 0.1667, 0.2238], ["Ga", 0.5, 0.5, 0.2238], ["Ga", 0.6667, 0.8333, 0.2238], ["Ga", 0.5, 0.0, 0.2238], ["Ga", 0.6667, 0.3333, 0.2238], ["Ga", 0.8333, 0.6667, 0.2238], ["Ga", 0.8333, 0.1667, 0.2238], ["N", 0.1667, 0.6667, 0.2376], ["N", 0.3333, 1.0, 0.2376], ["N", 0.1667, 0.1667, 0.2376], ["N", 0.3333, 0.5, 0.2376], ["N", 0.5, 0.8333, 0.2376], ["N", 0.5, 0.3333, 0.2376], ["N", 0.6667, 0.6667, 0.2376], ["N", 0.8333, 1.0, 0.2376], ["N", 0.6667, 0.1667, 0.2376], ["N", 0.8333, 0.5, 0.2376], ["N", 0.0, 0.8333, 0.2376], ["N", 1.0, 0.3333, 0.2376], ["H", 0.3333, 1.0, 0.2596], ["H", 0.1667, 0.1667, 0.2596], ["H", 0.3333, 0.5, 0.2596], ["H", 0.5, 0.8333, 0.2596], ["H", 0.6667, 0.6667, 0.2596], ["H", 0.6667, 0.1667, 0.2596], ["H", 0.8333, 0.5, 0.2596], ["H", 0.0, 0.8333, 0.2596], ["H", 1.0, 0.3333, 0.2596], ["N", 0.132, 0.5886, 0.8588], ["O", 0.834, 0.844, 0.6916], ["Al", 0.6559, 0.1621, 0.6655], ["O", 0.6636, 0.1666, 0.7454], ["Al", 0.0515, 0.6859, 0.8415], ["Al", 0.3326, 0.5074, 0.9431], ["Sc", 0.0038, 0.3185, 0.935], ["O", 0.8525, 0.1567, 0.9613], ["O", 0.0967, 0.6336, 0.7419], ["O", 0.5109, 0.161, 0.6872], ["Al", 0.5496, 0.8781, 0.7791], ["Sc", 0.4709, 0.2866, 0.8801], ["N", 0.0773, 0.1309, 0.8103], ["Al", 0.4934, 0.8067, 0.9422], ["Sc", 0.9004, 0.549, 0.725], ["O", 0.8587, 0.2771, 0.9025], ["Al", 0.1406, 0.992, 0.872], ["Sc", 0.3578, 0.9871, 0.9317], ["O", 0.2725, 0.1637, 0.8596], ["Al", 0.8308, 0.4868, 0.9471], ["O", 0.6751, 0.5913, 0.8011], ["Sc", 0.5042, 0.3403, 0.6729], ["Sc", 0.3315, 0.5045, 0.6727], ["N", 0.3586, 0.405, 0.8168], ["Sc", 0.2772, 0.6457, 0.8915], ["Sc", 0.0365, 0.1683, 0.7696], ["O", 0.9715, 0.9797, 0.8638], ["N", 0.3231, 0.6673, 0.647], ["O", 0.8743, 0.656, 0.9618], ["Al", 0.5254, 0.4179, 0.8103], ["Al", 0.9513, 0.3612, 0.6666], ["O", 0.1821, 0.8559, 0.9585], ["O", 0.1953, 0.5546, 0.7857], ["O", 0.8381, 0.3872, 0.6905], ["O", 0.9792, 0.6637, 0.6879], ["O", 0.1709, 0.9913, 0.9103], ["O", 0.5898, 0.3157, 0.7916], ["Sc", 0.3163, 0.564, 0.8213], ["Al", 0.9395, 0.9768, 0.8258], ["O", 0.358, 0.6612, 0.963], ["O", 0.8344, 0.6659, 0.6438], ["O", 0.8772, 0.5331, 0.9108], ["Al", 0.5398, 0.6226, 0.8877], ["O", 0.5043, 0.5025, 0.6454], ["Al", 0.8626, 0.6804, 0.7876], ["O", 0.8312, 0.3214, 0.84], ["O", 0.8469, 0.6765, 0.7494], ["O", 0.6126, 0.5141, 0.8925], ["O", 0.515, 0.6822, 0.6881], ["O", 0.1668, 0.0059, 0.6915], ["O", 0.9834, 0.9924, 0.7428], ["O", 0.6696, 0.8616, 0.9593], ["O", 0.4143, 0.6323, 0.8637], ["O", 0.6894, 0.8455, 0.7667], ["O", 0.9776, 0.5085, 0.644], ["Sc", 0.0072, 0.8259, 0.9391], ["Sc", 0.7523, 0.1292, 0.8214], ["Al", 0.8274, 0.8956, 0.8875], ["O", 0.9841, 0.2828, 0.736], ["Sc", 0.3311, 0.006, 0.6672], ["O", 0.5818, 0.3759, 0.8437], ["Sc", 0.938, 0.4425, 0.8757], ["O", 0.0064, 0.1405, 0.921], ["Al", 0.1195, 0.0912, 0.718], ["O", 0.0149, 0.019, 0.6448], ["O", 0.1847, 0.3384, 0.9601], ["O", 0.749, 0.9702, 0.9092], ["O", 0.678, 0.7673, 0.8695], ["O", 0.5066, 0.1512, 0.9033], ["Al", 0.8389, 0.2594, 0.7544], ["O", 0.1921, 0.2415, 0.7392], ["O", 0.8734, 0.4289, 0.7624], ["Sc", 0.7678, 0.4386, 0.8228], ["O", 0.6828, 0.5125, 0.6879], ["N", 0.5033, 0.7448, 0.8086], ["O", 0.4479, 0.8401, 0.7483], ["O", 0.878, 0.8301, 0.803], ["Al", 0.2353, 0.2326, 0.8284], ["Sc", 0.999, 0.8405, 0.6692], ["Sc", 0.8384, 0.0273, 0.671], ["O", 0.8702, 0.7788, 0.9049], ["Sc", 0.8075, 0.8256, 0.7359], ["O", 0.6827, 0.8535, 0.6448], ["N", 0.654, 0.3603, 0.9574], ["O", 0.3201, 0.3162, 0.6857], ["Sc", 0.5002, 0.8345, 0.6683], ["N", 0.9695, 0.6209, 0.8051], ["O", 0.4696, 0.6489, 0.9191], ["Al", 0.7974, 0.6067, 0.8902], ["O", 0.8684, 0.1858, 0.7854], ["O", 0.9628, 0.454, 0.9608], ["O", 0.632, 0.0391, 0.8594], ["Sc", 0.1854, 0.1684, 0.9333], ["O", 0.1298, 0.8576, 0.852], ["O", 0.4889, 0.9627, 0.9592], ["Al", 0.0391, 0.5557, 0.7776], ["O", 0.1841, 0.3284, 0.6418], ["Al", 0.1367, 0.3406, 0.7155], ["Sc", 0.2847, 0.645, 0.7461], ["Sc", 0.4887, 0.0164, 0.7233], ["O", 0.3473, 0.1643, 0.9599], ["O", 0.5093, 0.0178, 0.6433], ["O", 0.288, 0.5113, 0.7203], ["Sc", 0.5668, 0.841, 0.8485], ["O", 0.6598, 0.0223, 0.689], ["O", 0.3204, 0.1632, 0.6438], ["O", 0.4609, 0.4715, 0.9616], ["O", 0.048, 0.1638, 0.6911], ["Al", 0.4863, 0.337, 0.9464], ["O", 0.7607, 0.9452, 0.8251], ["O", 0.1908, 0.4791, 0.9168], ["Sc", 0.6652, 0.6718, 0.6684], ["O", 0.1631, 0.8354, 0.6452], ["N", 0.8329, 0.1932, 0.6485], ["O", 0.9722, 0.9679, 0.9602], ["Al", 0.1772, 0.1872, 0.6616], ["O", 0.5764, 0.0387, 0.7958], ["O", 0.4013, 0.8436, 0.9116], ["O", 0.3728, 0.3151, 0.9153], ["O", 0.3407, 0.8518, 0.6908], ["O", 0.4007, 0.0735, 0.7513], ["O", 0.8689, 0.5814, 0.8577], ["Al", 0.6873, 0.7695, 0.8017], ["Sc", 0.1683, 0.6702, 0.6705], ["Al", 0.5447, 0.1593, 0.7735], ["O", 0.6723, 0.3393, 0.6454], ["Al", 0.8214, 0.5109, 0.6653], ["O", 0.113, 0.4433, 0.6839], ["Sc", 0.6699, 0.1081, 0.8987], ["Al", 0.8412, 0.0104, 0.9436]]}, "definitions": "The barrier for holes is the channel's valence edge less the insulator's, and that for electrons is the insulator's conduction edge less the channel's. By our own rule, the glass's valence edge passes over one filled level for every 20 anions, which in oxides usually puts it 0.2 to 0.7 eV under the highest, and with nitrogen can put it further. Its conduction edge passes over up to as many empty levels that are spread over fewer than ten atoms.", "run_times": ["r²SCAN and HSE06 on the channel's crystal (4 atoms): 11 s on 16 vCPUs (Intel Xeon).", "melt, quench and vibrations of the glass with PET-MAD, 6 runs (117 atoms): 1,244 to 2,709 s each on 4 vCPUs (AMD EPYC, Intel Xeon).", "r²SCAN relaxation of the glass in the DFT code, 6 runs (117 atoms): 104 to 461 s each on 16 vCPUs (AMD EPYC, Intel Xeon).", "levels of the glass in the DFT code, once with HSE06 and twice with dielectric-dependent PBE0, 6 runs (117 atoms): 221 to 596 s each on 16 vCPUs (AMD EPYC, Intel Xeon).", "melt and quench of the insulator on the channel with PET-MAD, 10 runs (298 atoms): 1,345 to 2,176 s each on 16 vCPUs (AMD EPYC).", "r²SCAN relaxation of the stack in the DFT code, 10 runs (388 atoms): 337 to 770 s each on 16 vCPUs (Intel Xeon)."]}